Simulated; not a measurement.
{"formula": "K2Pu2HfTe6", "space_group": "C2/m", "property": "orbital make-up of the electronic states", "method": {"name": "r²SCAN+rVV10, with Löwdin's projections of the states", "program": "our DFT code", "known_error": "In our tests on 61 crystals, our DFT code and VASP agreed within 0.05 eV on a centre and 1 point on a share nine times in ten, but another choice of orbitals often changes a share by 10 to 60% of itself, and typically moves a centre by 0.1 eV, or by 0.3 for an early metal's d and 0.7 for a metal's p."}, "notes": ["Our DFT code projects the states on free atoms' orbitals, made orthogonal by Löwdin's method, and our own script averages over energy, so counts and shares are approximate.", "A shell's centre is the mean energy of the middle 80% of its filled states, over all its element's atoms, and its marks are the means around their 10% and 90% points. Its count includes its share of the bonds, so a formally empty shell has one too.", "Energies are from the valence-band top, and states are counted down to −12 eV, or −17 for K 3p, Pu 6d, Hf 5d, Te 5s and Te 5p. A shell may have gaps between its marks, so its centre is a mean and needn't be a level. Weight in a distant band can pull a mark far out, and the centre too.", "In reality the 5f states of Pu are much changed by spin–orbit coupling and by correlation, which are left out, so their figures are only a rough guide.", "The shares of the highest filled and the lowest empty state are means over any states that are degenerate with them. Those within 0.3 eV can differ, since a flatter band nearby can outweigh that state.", "The rest of the states lies in shells that aren't named, such as most elements' outer s, or in no orbital, as between the atoms. Most metals' empty p shells aren't projected on, so their neighbours' counts and shares take in part of that weight.", "The d shell of Pu is wide enough to take in part of the neighbours' states, so its weight in the filled states can be too high.", "These states are calculated without spin–orbit coupling, which would split Hf 5d and Te 5p.", "The remaining notes are on the crystal's structure and ground state.", "A partly filled 5f shell has several states in r²SCAN, and a calculation can end in one that is up to 0.1 eV per atom above the lowest, with another gap and another ranking of the magnetic orders.", "With moments on an open 5f shell, the gap in r²SCAN+rVV10 was typically one to two thirds of HSE06's in our tests, both without spin–orbit coupling, which may narrow them.", "r²SCAN+rVV10 can choose the wrong magnetic order, or give one to a crystal that really has none."], "caution": "The crystal's structure or ground state is in some doubt; see the notes after the results.", "structure": {"cell": {"a": 7.697, "b": 13.101, "c": 8.566, "beta": 108.16}, "sites": [["K", "4g", 0, 0.1737, 0], ["Pu", "4h", 0, 0.3322, 0.5], ["Hf", "2c", 0, 0, 0.5], ["Te", "4i", 0.2393, 0, 0.2936], ["Te", "8j", 0.231, 0.1543, 0.7096]], "relaxed_in": "r²SCAN+rVV10", "starting_structure": "a calculated one from the Alexandria database"}, "values": {"filled_shells": {"K 3p": {"electrons_per_atom": 6.0, "centre_eV": -14.27, "lower_mark_eV": -14.3, "upper_mark_eV": -14.2}, "Pu 6d": {"electrons_per_atom": 2.1, "centre_eV": null, "lower_mark_eV": null, "upper_mark_eV": -1.4}, "Pu 5f": {"electrons_per_atom": 5.3, "centre_eV": -0.82, "lower_mark_eV": -1.8, "upper_mark_eV": -0.3}, "Hf 5d": {"electrons_per_atom": 2.6, "centre_eV": null, "lower_mark_eV": null, "upper_mark_eV": -1.7}, "Te 5s": {"electrons_per_atom": 1.7, "centre_eV": -10.59, "lower_mark_eV": -11.1, "upper_mark_eV": -9.4}, "Te 5p": {"electrons_per_atom": 4.6, "centre_eV": -2.16, "lower_mark_eV": -3.5, "upper_mark_eV": -1.0}}, "shares_within_0.3_eV_of_the_valence_band_top_percent": {"Pu 5f": 82, "Te 5p": 15, "Pu 6d": 1, "Hf 5d": 1, "the rest": 1}, "shares_within_0.3_eV_of_the_conduction_band_bottom_percent": {"Pu 5f": 85, "Te 5p": 8, "Hf 5d": 3, "Pu 6d": 2, "the rest": 1}, "shares_of_the_highest_filled_state_percent": {"Te 5p": 66, "Pu 5f": 29, "Hf 5d": 2, "Pu 6d": 1, "the rest": 1}, "shares_of_the_lowest_empty_state_percent": {"Pu 5f": 94, "Pu 6d": 3, "Te 5p": 2, "Hf 5d": 1, "the rest": 1}}, "ground_state": {"method": "r²SCAN+rVV10", "program": "our DFT code", "energy_above_hull_meV_per_atom": 36, "magnetic_order": "antiferromagnetic"}, "notes_on_the_results": {"notes": ["Part of Pu 6d lies far down, among the s bands, which pull its lower mark down to −10.6 eV, and can pull its centre too, which comes out at −3.70 eV, so neither is given as a value.", "Part of Hf 5d lies far down, among the s bands, which pull its lower mark down to −7.9 eV, and can pull its centre too, which comes out at −2.87 eV, so neither is given as a value.", "The highest energy at which K 3p holds most of the states is −14.23 eV, and the next band begins 0.80 eV above that.", "The remaining notes are on the crystal's structure and ground state.", "The ground state's moments on plutonium are the spins alone, without the orbital moments that spin–orbit coupling brings. The real moments on plutonium, and their order, may be quite different, or they may vanish.", "In its magnetic order, a distortion strains the crystal by up to 0.3%, which is averaged out in the structure that is given.", "The ground state's band edges weren't searched for again with spin–orbit coupling, so its gap with that may be too wide."]}, "run_times": {"this_property": ["Our DFT code, r²SCAN+rVV10 single point with density of states (22 atoms, 48 k-points, 280-point k-mesh for the density of states, spin-polarised): 25 min on 16 vCPUs (Intel Xeon)."]}}